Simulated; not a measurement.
{"formula": "Ba4IrAu", "space_group": "C2/c", "property": "plasma frequency and Fermi velocity", "method": {"name": "r²SCAN+rVV10", "program": "The DFT code and BoltzTraP2 26.3.1", "known_error": "In our tests on 28 metals, its plasma frequencies missed the measured ones by 13% in the median and were mostly too high, most of all in the magnets Fe and FeSn, at 1.7 and 2.6 times the measured."}, "notes": ["BoltzTraP2 interpolated the bands from 921 irreducible k-points. The sums over the Fermi surface are at 300 K, without spin–orbit coupling. The plasma frequency is Drude's, unscreened. All electrons are taken to have one mean free path λ, which isn't calculated. Correlations that make electrons heavier are left out.", "These are the figures of the magnetic order that is given, and can change much with that order.", "The remaining notes are on the crystal's structure and ground state.", "r²SCAN+rVV10 can give a metal moments that are too large, or that the real one lacks, and can choose the wrong order."], "structure": {"cell": {"a": 9.314, "b": 17.881, "c": 7.809, "beta": 125.83}, "sites": [["Ba", "8f", 0.2308, 0.184, 0.2483], ["Ba", "8f", 0.2302, 0.0521, 0.7295], ["Ir", "4e", 0, 0.0767, 0.25], ["Au", "4e", 0, 0.5714, 0.25]], "relaxed_in": "r²SCAN+rVV10", "starting_structure": "a calculated one from the Alexandria database"}, "values": {"plasma_frequency_eV": 2.1, "rms_fermi_velocity_1e5_m_per_s": 3.73, "resistivity_times_mean_free_path_1e-16_ohm_m2": 43.8, "lowest_plasma_frequency_eV": 1.68, "highest_plasma_frequency_eV": 2.36, "resistivity_times_mean_free_path_along_best_axis_1e-16_ohm_m2": 35.7, "resistivity_times_mean_free_path_along_worst_axis_1e-16_ohm_m2": 64.2, "spin_polarisation_of_current_percent": -12}, "ground_state": {"method": "r²SCAN+rVV10", "program": "dft", "energy_above_hull_meV_per_atom": 43, "magnetic_order": "ferromagnetic", "kind_of_order_is_decided_in_this_method": false}, "notes_on_the_results": {"notes": ["The plasma frequency is 2.36 eV at 8° from a, 2.19 at 8° from the normal to the ab plane and 1.68 along b, with a root mean square of 2.10.", "The resistivity times λ is 35.7 × 10⁻¹⁶ Ω m² at 9° from a, 40.0 at 9° from the normal to the ab plane and 64.2 along b, with a harmonic mean of 43.8.", "The mean plasma frequency is 1.39 eV for the majority spin and 1.57 eV for the minority spin, which add in squares. In these sums the two spins have 0.24 and 0.29 states per eV and atom, with root-mean-square velocities of 3.67 and 3.78 × 10⁵ m/s. With one relaxation time, the current's spin polarisation is 12%, in favour of the minority spin."]}, "run_times": {"this_property": ["r²SCAN+rVV10 single point with band energies, 8 runs (12 atoms, 189 k-points, spin-polarised): from 56 s (bands at 48 k-points) to 2.4 min (bands at 460 k-points) on 16 vCPUs (AMD EPYC), summing to 14 min.", "BoltzTraP2, band interpolation and Boltzmann transport, 4 runs (12 atoms): from 4 s (14 bands, 48 irreducible k-points) to 8 s (15 bands, 921 irreducible k-points) on 4 vCPUs (AMD EPYC), summing to 21 s.", "Together these used 3.7 vCPU-hours."]}}